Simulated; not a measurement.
{"formula": "Dy4Bi2S9", "space_group": "Pnma", "property": "relaxed structure and formation energy", "method": {"name": "r²SCAN", "program": "our DFT code", "known_error": "On compounds of trivalent lanthanides with 4f in the core in our tests, it missed measured volumes by 1.5% and five formation enthalpies by 0.1 eV per atom on average. Its competing phases and elements may have used any of our builds. Put on one zero, their energies agreed within 0.13 meV per atom in nine of ten, but about one magnetic run in fifty ended in another state."}, "notes": ["The values with spin–orbit coupling rest on a further run, with no atom moved. All the others leave it out. In our tests on four compounds of Pb, formation energies lay 0.12 eV per atom below measured enthalpies on average without the coupling, and 0.03 below with it.", "The hull is built from a list of measured and predicted phases of these elements, in the same method. Most of those were relaxed by a learned potential and then loosely by DFT, which in a few left the potential's cell as it was.", "A label such as Dy1 counts that element's sites, in the structure's order.", "Our list of phases has no other structure of this formula, so none was compared.", "Dy is calculated as trivalent, with its 4f electrons held in the core, so their moment and levels are left out. Its PAW file is pslibrary's, regenerated with an added f projector that was set by agreement with VASP.", "Holding 4f in the core leaves false steps in formation energy from one lanthanide to the next. The energy above the hull mostly cancels these steps. A frozen 4f shell overstates the lanthanides' contraction. In our r²SCAN tests against measured cells, insulators' volumes were typically 2% too large with Pr or Nd and 1 to 2% too small with Dy to Tm, against 0.5% too large with Y, La or Lu.", "Its values with spin–orbit coupling are our DFT code's without it, plus the changes that VASP finds in r²SCAN, since our DFT code can't add it with our PAW files that hold 4f electrons in the core."], "caution": "Some of these results are doubtful; see the notes after them.", "values": {"formation_energy_eV_per_atom": -1.702, "energy_above_hull_meV_per_atom": 49, "band_gap_eV": 1.26, "gap_is_direct": false, "least_direct_gap_eV": 1.3, "density_g_per_cm3": 6.7, "volume_Å3_per_atom": 22.4, "magnetic_order_without_4f_moments": "none", "formation_energy_with_spin_orbit_eV_per_atom": -1.66, "band_gap_with_spin_orbit_eV": 1.24, "least_direct_gap_with_spin_orbit_eV": 1.28, "dimensions_of_bonding": 3, "is_polar": false, "nearest_neighbours_Å": {"Bi–S": 2.63, "Dy–S": 2.7}, "neighbours": {"Dy1 and Dy3": "7 S at 2.70 to 2.93 Å [more S from 3.80 Å]", "Dy2 and Dy4": "8 S at 2.78 to 3.07 Å", "Bi1": "6 S at 2.63 to 3.05 Å [BiS₆ octahedron, uneven bonds, angles 77 to 111°]", "Bi2": "7 S at 2.77 to 2.88 Å", "S1": "3 Dy (2 at 2.83 and 1 at 3.03 Å) and 2 Bi at 2.83 Å", "S2": "4 Dy (2 at 2.70, 1 at 2.73 and 1 at 2.88 Å)", "S3 and S6": "1 Bi at 2.77 Å and 4 Dy at 2.78 to 2.93 Å", "S4 and S5": "5 Dy at 2.78 to 2.93 Å", "S7": "3 Bi (2 at 2.63 and 1 at 2.84 Å) and 1 Dy at 3.07 Å", "S8": "2 Dy at 2.75 Å and 3 Bi (1 at 2.90 and 2 at 3.05 Å)", "S9": "3 Bi (1 at 2.85 and 2 at 2.88 Å) and 2 Dy at 2.86 Å"}, "shortest_distances_of_other_pairs_Å": {"Dy–Dy": 3.81, "Bi–Bi": 3.81, "Dy–Bi": 3.9}, "lowest_mixture_of_other_formulas": [{"formula": "Dy2S3", "space_group": "Ia-3", "share_of_atoms": 0.667, "formation_energy_eV_per_atom": -2.412, "structure_is_by_analogy": true}, {"formula": "Bi2S3", "space_group": "Pnma", "share_of_atoms": 0.333, "formation_energy_eV_per_atom": -0.427, "structure_is_from": "the Materials Project"}], "energy_above_that_mixture_meV_per_atom": 49}, "structure": {"cell": {"a": 28.126, "b": 3.813, "c": 12.531}, "sites": [["Dy", "4c", 0.059, 0.25, 0.2416], ["Dy", "4c", 0.1884, 0.25, 0.1166], ["Dy", "4c", 0.303, 0.25, 0.9343], ["Dy", "4c", 0.3188, 0.25, 0.264], ["Bi", "4c", 0.0654, 0.25, 0.5688], ["Bi", "4c", 0.4337, 0.25, 0.4382], ["S", "4c", 0.139, 0.25, 0.9015], ["S", "4c", 0.1482, 0.25, 0.3283], ["S", "4c", 0.163, 0.25, 0.5948], ["S", "4c", 0.2561, 0.25, 0.7394], ["S", "4c", 0.2701, 0.25, 0.4703], ["S", "4c", 0.3836, 0.25, 0.6283], ["S", "4c", 0.4255, 0.25, 0.2119], ["S", "4c", 0.4639, 0.25, 0.8909], ["S", "4c", 0.4942, 0.25, 0.6206]], "relaxed_in": "r²SCAN", "before_relaxation": {"source": "a calculated one from the Materials Project", "space_group": "Pnma", "cell": {"a": 28.066, "b": 3.85, "c": 12.604}, "sites": [["Dy", "4c", 0.0576, 0.25, 0.2399], ["Dy", "4c", 0.1885, 0.25, 0.1084], ["Dy", "4c", 0.3043, 0.25, 0.9263], ["Dy", "4c", 0.3178, 0.25, 0.2587], ["Bi", "4c", 0.0613, 0.25, 0.5671], ["Bi", "4c", 0.4332, 0.25, 0.4352], ["S", "4c", 0.1394, 0.25, 0.8934], ["S", "4c", 0.15, 0.25, 0.3182], ["S", "4c", 0.1593, 0.25, 0.5923], ["S", "4c", 0.2555, 0.25, 0.7321], ["S", "4c", 0.269, 0.25, 0.4638], ["S", "4c", 0.3833, 0.25, 0.6243], ["S", "4c", 0.4419, 0.25, 0.211], ["S", "4c", 0.4575, 0.25, 0.8926], ["S", "4c", 0.4928, 0.25, 0.6164]]}}, "notes_on_the_results": {"notes": ["DFT reaches this structure both by itself and after a learned potential has taken the relaxation's first steps. No distortion of lower symmetry was looked for, except any that an order of spins or orbitals brings, so the crystal may be unstable against one.", "The crystal's relaxation moved far from the starting structure.", "Through its 7 to 8 S, each Dy shares faces with 2 to 3 Dy and 0 to 1 Bi, edges with 0 to 6 Dy and 0 to 4 Bi, and corners with 4 to 6 Dy and 0 to 6 Bi. Through its 6 S, Bi1 shares edges with 3 Dy and 4 Bi, and corners with 6 Dy and 2 Bi (Bi–S–Bi 132°). Through its 7 S, Bi2 shares a face with 1 Dy, edges with 5 Dy and 4 Bi, and corners with 4 Dy and 2 Bi.", "The formation energy is relative to hcp Dy (taken without spin, though weak 5d moments would lower that metal by about 20 meV per atom in r²SCAN with 4f frozen), rhombohedral Bi and orthorhombic S₈.", "No moments survive from a start with parallel spins.", "The band gap is indirect, from a point near k = (0, 0.12, 0) to Γ. At their nearest, the two edges' k-points lie 0.21 Å⁻¹ apart. The least direct gap lies at Γ. Here k is in the reciprocal axes of the conventional cell.", "In VASP's r²SCAN, the gap with spin–orbit coupling is 1.26 eV, against 1.28 eV without it.", "Spin–orbit coupling narrows the gap in r²SCAN little, if at all. In our tests on such compounds of Pb, Bi or Po, that gap was typically 20 to 30% narrower than HSE06's, which may itself be too wide."]}, "run_times": {"relaxation_and_ground_state": ["The learned potential PET-OMat, first guess at the structure, which DFT may not use (60 atoms): 20 s on 4 vCPUs (AMD EPYC).", "Our DFT code, r²SCAN single point, 3 runs (60 atoms): from 88 s (10 k-points, spin-polarised) to 1.8 min (28 k-points) on 4 vCPUs (Intel Xeon), summing to 4.9 min.", "Our DFT code, r²SCAN relaxation, 2 runs (60 atoms): 93 s (10 k-points, 7 steps) and 3.1 min (8 k-points, 9 steps) on 4 vCPUs (Intel Xeon).", "Our DFT code, r²SCAN single point with band energies, 2 runs (60 atoms, 10 k-points): 24 s (bands at 15 k-points) and 65 s (bands at 43 k-points) on 16 vCPUs."]}}